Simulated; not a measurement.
{"formula": "Fe2AlB2", "space_group": "Cmmm", "property": "optical response and colour of a metal", "method": {"name": "r²SCAN", "program": "dft", "known_error": "In our tests on 21 metals, its reflectance near 633 nm missed the measured one by 4 percentage points in the median, but by 19 to 28 in copper, TiN and AuAl₂, and in an earlier test by 38 in VN."}, "notes": ["The spectrum is that of independent particles, without local fields or spin–orbit coupling. The free electrons' damping isn't calculated, but taken as 0.1 eV. The transitions between bands are smeared by 0.1 eV, and their lifetimes, which would smooth peaks and dips, are left out.", "A reflectance is a flat surface's at normal incidence, and the colour is that of its mirror reflection in daylight. They and ε are means over polarisations. The film is free-standing and has that mean ε, and the sunlight is AM1.5G. The sphere is far smaller than the wavelength, and a value for a range is a mean over photon energy.", "These are the figures of the magnetic order that is given, and can change much with that order. The plasma energy and colour can be far off if the moments are false.", "The lowest plasmon is taken as the first energy at which ε₁ rises through zero with an ε₂ under 2, or under 5 if that zero is sharp. The strongest peak of energy loss can lie far higher. Over 8 eV ε₁ often grazes zero, so the plasmon can be many eV wide, and another zero could have counted. Its energy hasn't been tested against measurement.", "The remaining notes are on the crystal's structure and ground state.", "r²SCAN can give a metal moments that are too large, or that the real one lacks, and can choose the wrong order."], "values": {"unscreened_plasma_energy_of_free_electrons_eV": 3.51, "least_unscreened_plasma_energy_over_polarisations_eV": 2.56, "polarisation_of_plasmon_and_onset": "along c", "lowest_plasmon_eV": 23.63, "interband_onset_eV": null, "reflectance_percent": {"450 nm": 45, "550 nm": 45, "633 nm": 45, "650 nm": 46}, "permittivity_at_633_nm": {"ε1": 8.5, "ε2": 16}, "interband_ε2": {"0.5 eV": 13, "0.75 eV": 11, "1 eV": 9.8, "1.25 eV": 12, "1.5 eV": 19, "2 eV": 15, "3 eV": 14, "5 eV": 11}, "colour_CIELAB": {"L*": 73, "a*": -1, "b*": 1, "C*": 1}, "sunlight_absorbed_by_an_opaque_piece_percent": 54, "daylight_through_a_10_nm_film_percent": 26, "width_of_hyperbolic_range_eV": 0.0, "absorption_of_a_small_sphere_in_water_um2_per_um3": {"400 to 700 nm": 12, "700 to 1350 nm": 4.4}, "mean_interband_ε2_from_800_to_2500_nm": 12}, "structure": {"cell": {"a": 2.89, "b": 10.94, "c": 2.864}, "sites": [["Fe", "4i", 0, 0.1472, 0], ["Al", "2c", 0.5, 0, 0.5], ["B", "4j", 0, 0.2943, 0.5]], "relaxed_in": "r²SCAN", "starting_structure": "a measured one from the Crystallography Open Database"}, "ground_state": {"method": "r²SCAN", "program": "dft", "energy_above_hull_meV_per_atom": 0, "magnetic_order": "ferromagnetic"}, "notes_on_the_results": {"notes": ["The free electrons' plasma energy is 3.51 eV (3.6 along a, 2.6 along b and 4.2 along c). The plasmon is given for light polarised along c, where the crystal conducts best. That polarisation's ε₁ first rises through zero at 0.96 eV, but with an ε₂ of 12 that is too damped to count as a plasmon. The lowest zero that is sharp, or has little loss, is the plasmon at 23.63 eV.", "Up to 8 eV, the mean ε₂ of the transitions between bands has local peaks of 23 at 1.6 eV and 13 at 6.0 eV. For light polarised along c, the ε₂ of the transitions between bands is already over 1 at 0.3 eV, the lowest energy that is looked at, so no onset is given. A clear window, in which it stays under 1 just above the plasmon, is looked for only where the plasmon lies under 5 eV.", "At 633 nm, depending on the polarisation, it reflects 45% along a, 49% along b and 42% along c, a contrast of 7 points.", "The absorption of a small sphere of it in water has no strong, clear peak between 0.5 and 5 eV, but rises to 34 μm² per μm³ by 5 eV. The sphere's plasmon needs ε₁ near −3.5 and a small ε₂.", "From 0.48 eV to 0.96 eV, ε₁ is negative for one polarisation and positive for another, and that is the widest of several such stretches. But to count as hyperbolic it has to be larger in size than ε₂ in both, and no such range is 0.05 eV wide. Within that stretch it comes nearest at 0.65 eV, where ε is −9.4 + 14i along a, 12 + 12i along b and −22 + 22i along c."]}, "run_times": {"this_property": ["r²SCAN single point with independent-particle optics (5 atoms, 2,304 k-points, 27 empty bands, spin-polarised): 9.2 min on 4 vCPUs (AMD EPYC)."]}}